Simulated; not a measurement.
{"formula": "C14H8Cl2N4O2", "space_group": "C2/m", "property": "relaxed structure and formation energy", "method": {"name": "r²SCAN+rVV10", "program": "dft", "known_error": "On molecular and organic crystals with hydrogen in our tests, none with a Hubbard U, it put 14 formation energies 0.1 eV per atom below their measured enthalpies, and made volumes 5% too small, on average. Its competing phases and elements may have used any of our builds. Put on one zero, their energies agreed within 0.13 meV per atom in nine of ten, but about one magnetic run in fifty ended in another state."}, "notes": ["The hull is built from a list of measured and predicted phases of these elements, in the same method. Most of those were relaxed by a learned potential and then loosely by DFT, which in a few left the potential's cell as it was.", "The formation energy leaves out zero-point energy, which matters with so much hydrogen.", "The cohesive energy is relative to free atoms, and not to free molecules.", "An organic compound can lie far above the hull and still keep, since its bonds change only over high barriers.", "The groups are judged by their atoms' distances, and leave out bonds to metals.", "A label such as C1 counts that element's sites, in the structure's order.", "The formation energy is relative to graphite, H₂ molecules, O₂ molecules, N₂ molecules and Cl₂ molecules.", "Our list of phases has no other structure of this formula, so none was compared.", "In a crystal of molecules, the gap in r²SCAN+rVV10 was typically 35 to 45% narrower than by G₀W₀ in our tests."], "values": {"formation_energy_eV_per_atom": -0.081, "energy_above_hull_meV_per_atom": 343, "cohesive_energy_eV_per_atom": 5.22, "band_gap_eV": 3.72, "gap_is_direct": true, "least_direct_gap_eV": 3.72, "density_g_per_cm3": 1.65, "volume_Å3_per_atom": 11.26, "magnetic_order": "none", "covalent_groups_of_non_metals_per_formula_unit": {"C14H8Cl2N4O2": 1}, "dimensions_of_bonding": 0, "is_polar": false, "nearest_neighbours_Å": {"C–H": 1.08, "C–N": 1.32, "C–O": 1.34, "C–C": 1.38, "C–Cl": 1.73}, "neighbours": {"C1 and C8": "1 N at 1.33 Å, 1 O at 1.34 Å and 1 C at 1.39 to 1.40 Å", "C2, C7, C11 and C12": "1 H at 1.08 Å and 2 C at 1.38 to 1.40 Å (C–C–C 114 to 119°)", "C3 and C10": "1 H at 1.09 Å and 2 N at 1.33 Å (N–C–N 127°)", "C4 and C6": "2 C at 1.38 to 1.39 Å and 1 O at 1.40 Å", "C5 and C9": "1 N at 1.32 to 1.33 Å, 1 C at 1.38 Å (N–C–C 125°) and 1 Cl at 1.73 Å", "H1, H2, H3, H4, H5 and H6": "1 C at 1.08 to 1.09 Å", "O1 and O2": "2 C at 1.34 to 1.40 Å (117 to 119° apart)", "N1, N2, N3 and N4": "2 C at 1.32 to 1.33 Å (115 to 116° apart)", "Cl1 and Cl2": "1 C at 1.73 Å"}, "lowest_mixture_of_other_formulas": [{"formula": "C", "share_of_atoms": 0.433}, {"formula": "NH4Cl", "space_group": "P-43m", "share_of_atoms": 0.4, "formation_energy_eV_per_atom": -0.706, "structure_is_from": "the Materials Project"}, {"formula": "CO2", "space_group": "Pa-3", "share_of_atoms": 0.1, "formation_energy_eV_per_atom": -1.384, "structure_is_from": "the Materials Project"}, {"formula": "N2", "space_group": "P4_2/mnm", "share_of_atoms": 0.067, "formation_energy_eV_per_atom": -0.047, "structure_is_from": "the Materials Project"}], "energy_above_that_mixture_meV_per_atom": 343}, "structure": {"cell": {"a": 18.905, "b": 6.7, "c": 10.677, "beta": 92.76}, "sites": [["C", "4i", 0.03, 0, 0.2824], ["C", "4i", 0.0906, 0, 0.3622], ["C", "4i", 0.0956, 0, 0.112], ["C", "4i", 0.0946, 0, 0.7396], ["C", "4i", 0.1531, 0, 0.3011], ["C", "4i", 0.2235, 0, 0.8645], ["C", "4i", 0.3416, 0, 0.7241], ["C", "4i", 0.3469, 0, 0.8549], ["C", "4i", 0.4058, 0, 0.6673], ["C", "4i", 0.4662, 0, 0.8528], ["C", "8j", 0.1258, 0.1811, 0.7718], ["C", "8j", 0.1916, 0.1814, 0.8357], ["H", "4i", 0.0877, 0, 0.4629], ["H", "4i", 0.0972, 0, 0.0105], ["H", "4i", 0.2917, 0, 0.6704], ["H", "4i", 0.4829, 0, 0.0953], ["H", "8j", 0.0985, 0.3184, 0.7461], ["H", "8j", 0.2187, 0.3187, 0.8611], ["O", "4i", 0.0325, 0, 0.6632], ["O", "4i", 0.2904, 0, 0.9265], ["N", "4i", 0.0315, 0, 0.1584], ["N", "4i", 0.1576, 0, 0.1772], ["N", "4i", 0.4088, 0, 0.9197], ["N", "4i", 0.4685, 0, 0.7281], ["Cl", "4i", 0.2323, 0, 0.3901], ["Cl", "4i", 0.4056, 0, 0.5055]], "relaxed_in": "r²SCAN+rVV10", "before_relaxation": {"source": "a measured one from the Crystallography Open Database", "space_group": "C2/m", "cell": {"a": 19.076, "b": 6.969, "c": 10.789, "beta": 93.3}, "sites": [["C", "4i", 0.0267, 0, 0.2821], ["C", "4i", 0.0859, 0, 0.3615], ["C", "4i", 0.0919, 0, 0.117], ["C", "4i", 0.0982, 0, 0.7408], ["C", "4i", 0.1479, 0, 0.3036], ["C", "4i", 0.2255, 0, 0.8627], ["C", "4i", 0.3432, 0, 0.7238], ["C", "4i", 0.3486, 0, 0.8526], ["C", "4i", 0.4056, 0, 0.6686], ["C", "4i", 0.4658, 0, 0.8504], ["C", "8j", 0.1286, 0.1712, 0.7724], ["C", "8j", 0.1942, 0.1719, 0.8351], ["H", "4i", 0.0839, 0, 0.4474], ["H", "4i", 0.0939, 0, 0.0311], ["H", "4i", 0.3002, 0, 0.6786], ["H", "4i", 0.4911, 0, 0.105], ["H", "8j", 0.1058, 0.2859, 0.7523], ["H", "8j", 0.2162, 0.2867, 0.8578], ["O", "4i", 0.0356, 0, 0.6648], ["O", "4i", 0.2929, 0, 0.9243], ["N", "4i", 0.0277, 0, 0.1601], ["N", "4i", 0.1529, 0, 0.1817], ["N", "4i", 0.4095, 0, 0.9174], ["N", "4i", 0.468, 0, 0.7275], ["Cl", "4i", 0.2262, 0, 0.3925], ["Cl", "4i", 0.405, 0, 0.5086]]}}, "measured": ["Measured at 298 K: a = 19.076 Å, b = 6.969 Å, c = 10.789 Å and β = 93.30° (Ma and Li, Acta Crystallographica E, 2009; COD 2220855). The relaxed volume is 5.7% smaller. In the measured cell, the relaxed fractional coordinates put every atom but H within 0.13 Å of its measured place, and every H within 0.28 Å. A measured place of H is often rough, above all where it was found with X-rays, which hardly see H and put it too near the atom that it is bonded to."], "notes_on_the_results": {"notes": ["DFT reaches this structure both by itself and after a learned potential has taken the relaxation's first steps. No distortion of lower symmetry was looked for, except any that an order of spins or orbitals brings, so the crystal may be unstable against one.", "Its volume ends 6% smaller than in the measured structure from which it began. The calculation leaves out thermal and zero-point expansion.", "The strongest bonds, judged by their lengths, form separate C₁₄H₈O₂N₄Cl₂ groups, and the shortest contact between those is H–H at 2.16 Å. Between atoms other than H it is C–N at 3.31 Å.", "No moments survive from a start with parallel spins.", "The band gap is direct, at the zone-boundary point k = (1, 0, 0). The valence bands are as high at the zone-boundary point k = (0.5, 0.5, 0), to within 0.01 eV. Here k is in the reciprocal axes of the conventional cell."]}, "run_times": {"relaxation_and_ground_state": ["The learned potential PET-MAD, first guess at the structure, which DFT may not use (60 atoms): 86 s on 4 vCPUs (AMD EPYC).", "r²SCAN+rVV10 single point, 2 runs (60 atoms, 15 k-points, spin-polarised): 15 to 26 s each on 16 vCPUs (Intel Xeon).", "r²SCAN+rVV10 relaxation, 5 runs (60 atoms): from 6 s (16 k-points, 2 steps) to 17 s (15 k-points, 11 steps) on 16 vCPUs (AMD EPYC), summing to 58 s.", "r²SCAN+rVV10 single point with band energies, 2 runs (60 atoms, 16 k-points): 8 s (bands at 15 k-points) and 14 s (bands at 48 k-points) on 16 vCPUs (AMD EPYC).", "Together these used 38 vCPU-minutes."]}}